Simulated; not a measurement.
{"material": "Ru(0001) on Si-ended V₃Si(111) (A15 structure)", "family": "metal films on ceramics with which they would react", "design": {"metal": "Ru(0001)", "substrate": "V3Si(111):Si"}, "interface": "Ru(0001) on Si-ended V₃Si(111) (A15 structure)", "metal_structure": "hcp", "model": "A clean film on a clean face, at 0 K. It is strained to a common cell with at least six of its atoms to a layer, and never to a smaller one or a multiple of that, even where the two lattices match, so it usually meets the face at many different sites. The work of adhesion is the work to part them, or twice the metal's surface energy if that is less. The contact angle follows from it by the Young–Dupré equation.", "method": "r²SCAN+rVV10 with PAW at 450 eV, in the DFT code. The learned potential PET-MAD searched for the face's reconstruction and the film's placing, and DFT relaxed the lowest that it found, with the ceramic's lower half held and the film's outer layers rigid. There is no dipole correction. Each material's crystal and surface energy, and an insulator's band edges, were calculated once beforehand, and aren't among this design's timed runs.", "check_against_measurements": {"summary": "This method failed its check. On 45 pairs that would react, changes in the work of adhesion were 1.3 J/m² from those of liquid drops, mostly read at second hand, where 0.45 was allowed and predicting none gives 0.94. Under half of the large changes had the right sign. The drops' works were divided by 0.78, for temperature. A real drop lies on the products of its reaction, while this film lies on the unreacted crystal. The angle was not scored, and the height and any barrier are unchecked.", "properties": {}}, "known_limit": "The work to part is the strained film's, while the metal's surface energy is the unstrained one. The contact angle, the cap on the work of adhesion and any interface energy therefore mix the two, and may be biased where the strain changes the film's area by over 5%, as it does in this cell. The size of that bias wasn't calculated.", "warnings": ["This face's ending names its highest atoms, or an ionic crystal's highest cation, which needn't make up its whole outer plane."], "work_of_adhesion_J_per_m2": 4.74, "work_to_part_J_per_m2": 4.74, "work_to_part_before_sides_relax_J_per_m2": 5.69, "work_to_part_by_PET_MAD_J_per_m2": 4.03, "given_back_as_sides_relax_J_per_m2": {"film": 0.78, "ceramic": 0.17}, "contact_angle_degrees": 62, "metal_surface_energy_J_per_m2": 3.24, "ceramic_surface_energy_mean_of_both_faces_J_per_m2": 2.97, "first_layer_above_highest_ceramic_atom_angstrom": 1.69, "first_layer_to_nearest_ceramic_atom": {"Ru–V": {"least_angstrom": 2.33, "mean_angstrom": 2.55, "film_atoms": 19, "film_atoms_near_the_least": 13, "near_means_within_angstrom": 0.35}, "Ru–Si": {"least_angstrom": 2.26, "mean_angstrom": 2.82, "film_atoms": 19, "film_atoms_near_the_least": 9, "near_means_within_angstrom": 0.35}}, "in_the_top_angstrom_of_a_cell_of_the_bare_face": "1 Si and 3 V", "area_angstrom2": 113.2, "film_principal_strains": [-0.0268, -0.0268], "angle_as_laid_between_film_shortest_in_plane_bond_and_face_shortest_repeat_degrees": 6.6, "k_mesh": [3, 3, 1], "crystals": ["V₃Si is indexed in Pm-3n, with a = 4.668 Å, as DFT relaxed it. It started from the Crystallography Open Database's entry 2300555, which PET-MAD relaxed first."], "structure_relaxed_by_PET_MAD": {"cell_angstrom": [[0.0, 11.435, 0.0], [-9.903, -5.718, 0.0], [0.0, 0.0, 28.944]], "elements": ["V", "V", "V", "V", "V", "V", "V", "V", "V", "Si", "Si", "Si", "V", "V", "V", "V", "V", "V", "V", "V", "V", "Si", "Si", "Si", "V", "V", "V", "V", "V", "V", "V", "V", "V", "Si", "Si", "Si", "V", "V", "V", "V", "V", "V", "V", "V", "V", "Si", "Si", "Si", "V", "V", "V", "V", "V", "V", "V", "V", "V", "Si", "Si", "Si", "V", "V", "V", "V", "V", "V", "V", "V", "V", "Si", "Si", "Si", "V", "V", "V", "V", "V", "V", "V", "V", "V", "Si", "Si", "Si", "V", "V", "V", "V", "V", "V", "V", "V", "V", "Si", "Si", "Si", "Ru", "Ru", "Ru", "Ru", "Ru", "Ru", "Ru", "Ru", "Ru", "Ru", "Ru", "Ru", "Ru", "Ru", "Ru", "Ru", "Ru", "Ru", "Ru", "Ru", "Ru", "Ru", "Ru", "Ru", "Ru", "Ru", "Ru", "Ru", "Ru", "Ru", "Ru", "Ru", "Ru", "Ru", "Ru", "Ru", "Ru", "Ru", "Ru", "Ru", "Ru", "Ru", "Ru", "Ru", "Ru", "Ru", "Ru", "Ru", "Ru", "Ru", "Ru", "Ru", "Ru", "Ru", "Ru", "Ru", "Ru", "Ru", "Ru", "Ru", "Ru", "Ru", "Ru", "Ru", "Ru", "Ru", "Ru", "Ru", "Ru", "Ru", "Ru", "Ru", "Ru", "Ru", "Ru", "Ru"], "positions_angstrom": [[-2.715, 3.292, 5.5], [-9.317, 3.292, 5.5], [-6.016, -2.425, 5.5], [-4.793, 1.722, 5.5], [-1.492, 7.439, 5.5], [-8.094, -3.996, 5.5], [-2.391, 0.709, 5.5], [-8.994, 0.709, 5.5], [-5.692, 6.427, 5.5], [-6.601, 0.001, 6.13], [-3.3, 5.719, 6.13], [-9.902, -5.716, 6.13], [-0.932, 2.421, 6.718], [-7.534, 2.421, 6.718], [-4.233, 8.139, 6.718], [-8.232, -2.017, 6.717], [-4.931, 3.701, 6.717], [-1.63, 9.419, 6.717], [-0.738, 5.315, 6.718], [-7.341, 5.315, 6.718], [-4.04, -0.403, 6.718], [-3.301, 1.906, 7.518], [-9.903, 1.906, 7.518], [-6.602, -3.811, 7.518], [-5.765, 1.464, 8.037], [-2.464, 7.182, 8.037], [-9.066, -4.253, 8.037], [-1.686, -0.007, 8.036], [-8.288, -0.007, 8.036], [-4.987, 5.711, 8.036], [-2.452, 4.262, 8.037], [-9.054, 4.262, 8.037], [-5.753, -1.455, 8.037], [-9.903, -1.906, 8.747], [-6.602, 3.812, 8.747], [-3.301, -1.906, 8.747], [-4.146, 0.447, 9.412], [-0.845, 6.164, 9.412], [-7.447, 6.164, 9.412], [-1.615, 1.904, 9.413], [-8.218, 1.904, 9.413], [-4.916, 7.621, 9.413], [-4.142, 3.367, 9.413], [-0.841, 9.084, 9.413], [-7.443, -2.351, 9.413], [-6.602, 0.0, 10.086], [-3.301, 5.718, 10.086], [0.0, 0.0, 10.086], [-9.073, -0.475, 10.761], [-5.778, 5.245, 10.767], [-2.475, -0.463, 10.754], [-1.652, 3.816, 10.762], [-8.253, 3.809, 10.768], [-4.961, -1.91, 10.755], [-9.079, -3.337, 10.76], [-5.773, 2.386, 10.767], [-2.465, 8.096, 10.754], [-3.305, 1.926, 11.435], [0.016, 7.618, 11.435], [-6.617, 7.613, 11.435], [-4.13, 4.285, 12.13], [-0.814, 9.976, 12.109], [-7.435, -1.447, 12.12], [-4.928, 0.025, 12.105], [-1.628, 5.721, 12.118], [-8.244, 5.717, 12.128], [-0.836, 1.451, 12.118], [-7.428, 1.44, 12.128], [-4.158, 7.159, 12.106], [0.001, 3.815, 12.801], [-6.602, 3.815, 12.802], [-3.301, 9.533, 12.784], [-2.412, 3.356, 13.447], [-9.051, 3.353, 13.479], [-5.712, -2.359, 13.377], [-4.977, 1.927, 13.48], [-1.699, 7.671, 13.378], [-8.295, -3.764, 13.448], [-2.488, 0.416, 13.373], [-9.093, 0.419, 13.445], [-5.777, 6.167, 13.476], [-6.562, -0.032, 14.038], [-3.288, 5.775, 14.037], [-0.05, 11.424, 14.039], [-0.59, 2.346, 14.839], [-7.341, 2.255, 14.765], [-4.069, 8.107, 14.863], [-8.33, -1.682, 14.838], [-4.879, 3.956, 14.767], [-1.679, 9.579, 14.865], [-0.977, 5.063, 14.84], [-7.582, 5.236, 14.766], [-4.15, -0.518, 14.864], [-3.164, 1.899, 15.166], [-0.079, 7.512, 15.166], [-6.655, -3.684, 15.168], [-10.427, 2.734, 17.183], [-3.08, 8.038, 17.036], [-4.167, 5.718, 16.326], [-6.706, 5.322, 16.988], [-9.458, 4.972, 16.33], [-12.01, 4.748, 17.038], [-5.617, 7.678, 17.184], [-8.399, 7.404, 16.733], [-11.003, 7.084, 17.028], [-3.739, 12.475, 17.186], [-4.694, 10.098, 17.037], [-7.221, 9.801, 17.025], [-9.897, 9.533, 16.969], [-12.49, 9.301, 16.73], [-6.162, 12.199, 16.325], [-8.797, 11.895, 16.724], [-11.463, 0.282, 17.026], [-5.236, 14.597, 16.99], [-7.842, 2.967, 16.989], [-9.18, 3.539, 19.218], [-11.819, 3.234, 19.213], [-2.968, 6.506, 19.174], [-5.542, 6.197, 19.218], [-8.188, 5.922, 19.052], [-10.737, 5.613, 19.175], [-4.488, 8.632, 19.214], [-7.146, 8.312, 19.142], [-9.728, 8.006, 19.099], [-12.33, 7.764, 19.143], [-3.479, 11.019, 19.215], [-6.08, 10.767, 19.173], [-8.658, 10.445, 19.099], [-11.303, 10.153, 19.099], [-5.062, 13.152, 19.218], [-7.622, 12.82, 19.053], [-10.212, 1.094, 19.142], [-3.976, 15.578, 19.052], [-6.594, 3.818, 19.131], [-10.417, 2.613, 21.316], [-3.12, 8.03, 21.316], [-4.163, 5.622, 21.316], [-6.769, 5.321, 21.316], [-9.375, 5.02, 21.316], [-11.981, 4.719, 21.316], [-5.726, 7.729, 21.316], [-8.332, 7.428, 21.316], [-10.938, 7.127, 21.316], [-3.641, 12.544, 21.316], [-4.684, 10.136, 21.316], [-7.29, 9.835, 21.316], [-9.896, 9.534, 21.316], [-12.502, 9.233, 21.316], [-6.248, 12.243, 21.316], [-8.854, 11.942, 21.316], [-11.46, 0.206, 21.316], [-5.205, 14.65, 21.316], [-7.811, 2.914, 21.316], [-9.201, 3.516, 23.444], [-11.807, 3.215, 23.444], [-2.946, 6.525, 23.444], [-5.553, 6.224, 23.444], [-8.159, 5.923, 23.444], [-10.765, 5.622, 23.444], [-4.51, 8.631, 23.444], [-7.116, 8.33, 23.444], [-9.722, 8.03, 23.444], [-12.328, 7.729, 23.444], [-3.468, 11.039, 23.444], [-6.074, 10.738, 23.444], [-8.68, 10.437, 23.444], [-11.286, 10.136, 23.444], [-5.031, 13.145, 23.444], [-7.638, 12.844, 23.444], [-10.244, 1.108, 23.444], [-3.989, 15.553, 23.444], [-6.595, 3.817, 23.444]]}, "structure_relaxed_by_DFT": {"cell_angstrom": [[0.0, 11.435, 0.0], [-9.903, -5.718, 0.0], [0.0, 0.0, 28.944]], "elements": ["V", "V", "V", "V", "V", "V", "V", "V", "V", "Si", "Si", "Si", "V", "V", "V", "V", "V", "V", "V", "V", "V", "Si", "Si", "Si", "V", "V", "V", "V", "V", "V", "V", "V", "V", "Si", "Si", "Si", "V", "V", "V", "V", "V", "V", "V", "V", "V", "Si", "Si", "Si", "V", "V", "V", "V", "V", "V", "V", "V", "V", "Si", "Si", "Si", "V", "V", "V", "V", "V", "V", "V", "V", "V", "Si", "Si", "Si", "V", "V", "V", "V", "V", "V", "V", "V", "V", "Si", "Si", "Si", "V", "V", "V", "V", "V", "V", "V", "V", "V", "Si", "Si", "Si", "Ru", "Ru", "Ru", "Ru", "Ru", "Ru", "Ru", "Ru", "Ru", "Ru", "Ru", "Ru", "Ru", "Ru", "Ru", "Ru", "Ru", "Ru", "Ru", "Ru", "Ru", "Ru", "Ru", "Ru", "Ru", "Ru", "Ru", "Ru", "Ru", "Ru", "Ru", "Ru", "Ru", "Ru", "Ru", "Ru", "Ru", "Ru", "Ru", "Ru", "Ru", "Ru", "Ru", "Ru", "Ru", "Ru", "Ru", "Ru", "Ru", "Ru", "Ru", "Ru", "Ru", "Ru", "Ru", "Ru", "Ru", "Ru", "Ru", "Ru", "Ru", "Ru", "Ru", "Ru", "Ru", "Ru", "Ru", "Ru", "Ru", "Ru", "Ru", "Ru", "Ru", "Ru", "Ru", "Ru"], "positions_angstrom": [[-2.715, 3.292, 5.5], [-9.317, 3.292, 5.5], [-6.016, -2.425, 5.5], [-4.793, 1.722, 5.5], [-1.492, 7.439, 5.5], [-8.094, -3.996, 5.5], [-2.391, 0.709, 5.5], [-8.994, 0.709, 5.5], [-5.692, 6.427, 5.5], [-6.601, 0.001, 6.13], [-3.3, 5.719, 6.13], [-9.902, -5.716, 6.13], [-0.932, 2.421, 6.718], [-7.534, 2.421, 6.718], [-4.233, 8.139, 6.718], [-8.232, -2.017, 6.717], [-4.931, 3.701, 6.717], [-1.63, 9.419, 6.717], [-0.738, 5.315, 6.718], [-7.341, 5.315, 6.718], [-4.04, -0.403, 6.718], [-3.301, 1.906, 7.518], [-9.903, 1.906, 7.518], [-6.602, -3.811, 7.518], [-5.765, 1.464, 8.037], [-2.464, 7.182, 8.037], [-9.066, -4.253, 8.037], [-1.686, -0.007, 8.036], [-8.288, -0.007, 8.036], [-4.987, 5.711, 8.036], [-2.452, 4.262, 8.037], [-9.054, 4.262, 8.037], [-5.753, -1.455, 8.037], [-9.903, -1.906, 8.747], [-6.602, 3.812, 8.747], [-3.301, -1.906, 8.747], [-4.146, 0.447, 9.412], [-0.845, 6.164, 9.412], [-7.447, 6.164, 9.412], [-1.615, 1.904, 9.413], [-8.218, 1.904, 9.413], [-4.916, 7.621, 9.413], [-4.142, 3.367, 9.413], [-0.841, 9.084, 9.413], [-7.443, -2.351, 9.413], [-6.602, 0.0, 10.086], [-3.301, 5.718, 10.086], [0.0, 0.0, 10.086], [-9.053, -0.465, 10.753], [-5.762, 5.26, 10.764], [-2.464, -0.454, 10.76], [-1.671, 3.828, 10.754], [-8.274, 3.816, 10.764], [-4.976, -1.906, 10.76], [-9.08, -3.361, 10.754], [-5.768, 2.362, 10.764], [-2.462, 8.08, 10.76], [-3.304, 1.923, 11.411], [0.017, 7.619, 11.41], [-6.614, 7.613, 11.411], [-4.141, 4.274, 12.107], [-0.837, 9.958, 12.098], [-7.444, -1.453, 12.114], [-4.903, 0.014, 12.098], [-1.62, 5.716, 12.113], [-8.232, 5.713, 12.108], [-0.837, 1.458, 12.114], [-7.432, 1.45, 12.108], [-4.161, 7.184, 12.097], [0.001, 3.813, 12.742], [-6.601, 3.813, 12.755], [-3.3, 9.531, 12.758], [-2.415, 3.366, 13.404], [-9.023, 3.346, 13.45], [-5.732, -2.373, 13.389], [-4.986, 1.949, 13.451], [-1.678, 7.659, 13.387], [-8.306, -3.773, 13.404], [-2.49, 0.436, 13.389], [-9.082, 0.412, 13.404], [-5.795, 6.144, 13.451], [-6.557, -0.034, 14.006], [-3.291, 5.775, 14.003], [-0.051, 11.416, 14.005], [-0.608, 2.374, 14.826], [-7.284, 2.245, 14.745], [-4.088, 8.11, 14.834], [-8.351, -1.714, 14.825], [-4.9, 4.007, 14.744], [-1.674, 9.557, 14.834], [-0.94, 5.062, 14.826], [-7.618, 5.189, 14.744], [-4.135, -0.509, 14.834], [-3.209, 1.95, 15.136], [-0.011, 7.525, 15.134], [-6.681, -3.751, 15.137], [-10.449, 2.722, 17.126], [-3.079, 8.047, 16.967], [-4.134, 5.747, 16.329], [-6.65, 5.315, 16.858], [-9.504, 4.98, 16.328], [-12.022, 4.745, 16.968], [-5.617, 7.697, 17.125], [-8.395, 7.411, 16.739], [-11.003, 7.091, 16.929], [-3.725, 12.46, 17.127], [-4.691, 10.087, 16.968], [-7.232, 9.796, 16.927], [-9.899, 9.533, 16.93], [-12.487, 9.29, 16.736], [-6.154, 12.152, 16.329], [-8.813, 11.895, 16.729], [-11.459, 0.274, 16.93], [-5.271, 14.547, 16.861], [-7.87, 3.018, 16.861], [-9.181, 3.544, 19.151], [-11.82, 3.231, 19.179], [-2.96, 6.505, 19.126], [-5.54, 6.189, 19.151], [-8.177, 5.912, 19.027], [-10.745, 5.62, 19.127], [-4.491, 8.631, 19.179], [-7.144, 8.318, 19.076], [-9.733, 8.005, 19.066], [-12.328, 7.755, 19.077], [-3.479, 11.019, 19.179], [-6.086, 10.755, 19.126], [-8.657, 10.441, 19.065], [-11.304, 10.153, 19.067], [-5.07, 13.148, 19.151], [-7.624, 12.833, 19.027], [-10.223, 1.09, 19.078], [-3.991, 15.57, 19.027], [-6.597, 3.816, 19.046], [-10.42, 2.612, 21.236], [-3.122, 8.028, 21.236], [-4.165, 5.621, 21.236], [-6.771, 5.32, 21.236], [-9.377, 5.019, 21.236], [-11.983, 4.718, 21.236], [-5.728, 7.727, 21.236], [-8.335, 7.426, 21.236], [-10.941, 7.126, 21.236], [-3.644, 12.542, 21.236], [-4.686, 10.135, 21.236], [-7.292, 9.834, 21.236], [-9.898, 9.533, 21.236], [-12.504, 9.232, 21.236], [-6.25, 12.241, 21.236], [-8.856, 11.94, 21.236], [-11.462, 0.204, 21.236], [-5.207, 14.649, 21.236], [-7.813, 2.912, 21.236], [-9.203, 3.514, 23.364], [-11.809, 3.213, 23.364], [-2.949, 6.524, 23.364], [-5.555, 6.223, 23.364], [-8.161, 5.922, 23.364], [-10.767, 5.621, 23.364], [-4.512, 8.63, 23.364], [-7.118, 8.329, 23.364], [-9.725, 8.028, 23.364], [-12.331, 7.727, 23.364], [-3.47, 11.038, 23.364], [-6.076, 10.737, 23.364], [-8.682, 10.436, 23.364], [-11.288, 10.135, 23.364], [-5.034, 13.144, 23.364], [-7.64, 12.843, 23.364], [-10.246, 1.107, 23.364], [-3.991, 15.552, 23.364], [-6.597, 3.815, 23.364]]}, "notes_on_the_results": {"warnings": ["By PET-MAD's energies of known phases, these two would react, by 0.19 eV an atom. This is their contact before any new phase has grown."]}, "run_times": ["search of a film's placings with PET-MAD (172 atoms): 146 s on 16 vCPUs (AMD EPYC).", "r²SCAN+rVV10 relaxation of a slab, 5 runs (76 to 172 atoms): 64 to 2,645 s each on 16 vCPUs (AMD EPYC, Intel Xeon)."]}